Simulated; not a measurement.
{"formula": "Rh5Ir4", "space_group": "I4/mmm", "property": "orbital make-up of the electronic states", "method": {"name": "r²SCAN, with Löwdin's projections of the states", "program": "our DFT code", "known_error": "In our tests on 61 crystals, our DFT code and VASP agreed within 0.05 eV on a centre and 1 point on a share nine times in ten, but another choice of orbitals often changes a share by 10 to 60% of itself, and typically moves a centre by 0.1 eV, or by 0.3 for an early metal's d and 0.7 for a metal's p."}, "notes": ["Our DFT code projects the states on free atoms' orbitals, made orthogonal by Löwdin's method, and our own script averages over energy, so counts and shares are approximate.", "A shell's centre is the mean energy of the middle 80% of its filled states, over all its element's atoms, and its marks are the means around their 10% and 90% points. Its count includes its share of the bonds, so a formally empty shell has one too.", "Energies are from the Fermi level, and states are counted down to −12 eV. A shell may have gaps between its marks, so its centre is a mean and needn't be a level. Weight in a distant band can pull a mark far out, and the centre too.", "Densities of states are of both spins, and are converged to about 5%, except beside narrow peaks and in dips. Those at the Fermi level are averaged over about 0.1 eV, so beside a steep edge they take in its tail.", "The rest of the states lies in shells that aren't named, such as most elements' outer s, or in no orbital, as between the atoms. Most metals' empty p shells aren't projected on, so their neighbours' counts and shares take in part of that weight.", "These states are calculated without spin–orbit coupling, which would split Ir 5d."], "structure": {"cell": {"a": 8.104, "c": 3.819}, "sites": [["Rh", "2a", 0, 0, 0], ["Rh", "8h", 0.3326, 0.3326, 0], ["Ir", "8i", 0.3357, 0, 0]], "relaxed_in": "r²SCAN", "starting_structure": "a calculated one from the Alexandria database"}, "values": {"filled_shells": {"Rh 4d": {"electrons_per_atom": 8.1, "centre_eV": -3.25, "lower_mark_eV": -5.9, "upper_mark_eV": -0.8}, "Ir 5d": {"electrons_per_atom": 7.8, "centre_eV": -3.88, "lower_mark_eV": -6.6, "upper_mark_eV": -0.9}}, "states_at_the_fermi_level_per_eV_per_atom": 0.95, "mean_states_per_eV_per_atom_in_ranges_from_the_fermi_level": {"−1.5 to 0 eV": 1.06, "−0.3 to 0 eV": 0.91, "0 to 0.3 eV": 1.16, "0 to 1.5 eV": 1.09}, "shares_at_the_fermi_level_percent": {"Rh 4d": 52, "Ir 5d": 43, "the rest": 5}, "states_at_the_fermi_level_per_eV_per_atom_of_its_element": {"Rh 4d": 0.88, "Ir 5d": 0.92}}, "ground_state": {"method": "r²SCAN", "program": "our DFT code", "energy_above_hull_meV_per_atom": 5, "magnetic_order": "none"}, "notes_on_the_results": {"notes": ["Within 1.5 eV of the Fermi level the density of states, per eV and atom and averaged over about 0.1 eV, is highest (1.76) at +0.55 eV. It stays above half of that from −0.18 to +0.97 eV. Within 1.5 eV of the Fermi level it is lowest (0.29) at the upper end of that range."]}, "run_times": {"this_property": ["Our DFT code, r²SCAN single point with density of states (9 atoms, 10×10×10 k-mesh, 19×19×19 k-mesh for the density of states): 27 s on 16 vCPUs (AMD EPYC)."]}}